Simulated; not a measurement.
{"formula": "NaCSO3Cl3·H2O", "space_group": "P2_1/c", "property": "one free layer's structure and bands, and the energy to peel it off the crystal", "method": {"name": "r²SCAN+rVV10, with HSE06 for the gap that is marked so", "program": "dft", "known_error": "In our tests its exfoliation energies lay within the wide scatter of measurements for three crystals and 35% under the one measurement for a fourth, the gaps of 11 monolayers were on average a fifth narrower than tunnelling spectra give on a substrate (which itself narrows them), and the ionisation energies of three dichalcogenides were within 0.15 eV of the usual values on a substrate, so that with the narrow gaps their affinities came out 0.4 to 0.6 eV too large, while wide-gap BN's ionisation energy was 1.5 eV too small. Those tests were all without HSE06."}, "notes": ["X lies along the layer's a, and Y along its b.", "The layer's values leave out spin–orbit coupling.", "The shortest contact between the crystal's layers is Cl–Cl.", "The layer was relaxed with about 14 Å of vacuum between its images, keeping its symmetry, and wasn't tested for distortions or unstable vibrations. Its cell is converged to about 0.3% by its stress, with any steps made between relaxations in fixed cells.", "The space group and the ground state are the bulk crystal's, as are the sizes of the errors in the later notes, though their warnings about the method hold for the layer too.", "The remaining notes are on the crystal's structure and ground state.", "The gap in r²SCAN+rVV10 is typically 20 to 30% too narrow, by our tests."], "caution": "Some of these results are doubtful; see the notes after them.", "structure": {"free_layer": {"layer_group_in_its_standard_setting": "p2_1/b11", "cell": {"a": 5.783, "b": 10.396, "gamma": 90.0}, "columns": ["element", "x", "y", "height_Å"], "atoms": [["Na", 0.0467, 0.8054, -1.153], ["Na", 0.4533, 0.3054, -1.153], ["Na", 0.5467, 0.6946, 1.153], ["Na", 0.9533, 0.1946, 1.153], ["H", 0.5101, 0.7248, -1.508], ["H", 0.9899, 0.2248, -1.508], ["H", 0.1451, 0.1033, -1.381], ["H", 0.3549, 0.6033, -1.381], ["H", 0.6452, 0.3967, 1.381], ["H", 0.8548, 0.8967, 1.381], ["H", 0.0101, 0.7752, 1.508], ["H", 0.4899, 0.2752, 1.508], ["C", 0.589, 0.0443, -3.836], ["C", 0.911, 0.5443, -3.836], ["C", 0.089, 0.4557, 3.836], ["C", 0.411, 0.9557, 3.836], ["S", 0.5445, 0.9884, -2.079], ["S", 0.9555, 0.4884, -2.079], ["S", 0.0445, 0.5116, 2.079], ["S", 0.4555, 0.0116, 2.079], ["Cl", 0.0126, 0.425, -4.943], ["Cl", 0.4874, 0.925, -4.943], ["Cl", 0.6135, 0.5722, -4.077], ["Cl", 0.8865, 0.0722, -4.077], ["Cl", 0.0689, 0.6898, -4.057], ["Cl", 0.4311, 0.1898, -4.057], ["Cl", 0.5689, 0.8102, 4.057], ["Cl", 0.9311, 0.3102, 4.057], ["Cl", 0.1135, 0.9278, 4.077], ["Cl", 0.3865, 0.4278, 4.077], ["Cl", 0.5126, 0.075, 4.943], ["Cl", 0.9874, 0.575, 4.943], ["O", 0.2028, 0.4609, -2.016], ["O", 0.2972, 0.9609, -2.016], ["O", 0.6897, 0.8747, -1.973], ["O", 0.8103, 0.3747, -1.973], ["O", 0.6174, 0.0965, -1.267], ["O", 0.8826, 0.5965, -1.267], ["O", 0.1107, 0.1859, -0.969], ["O", 0.3893, 0.6859, -0.969], ["O", 0.6107, 0.3141, 0.969], ["O", 0.8893, 0.8141, 0.969], ["O", 0.1174, 0.4035, 1.267], ["O", 0.3826, 0.9035, 1.267], ["O", 0.1897, 0.6253, 1.973], ["O", 0.3103, 0.1253, 1.973], ["O", 0.7028, 0.0391, 2.016], ["O", 0.7972, 0.5391, 2.016]], "relaxed_in": "r²SCAN+rVV10"}, "bulk_crystal": {"cell": {"a": 12.31, "b": 5.778, "c": 10.454, "beta": 105.18}, "sites": [["Na", "4e", 0.0964, 0.0478, 0.2242], ["H", "4e", 0.1275, -0.012, 0.8138], ["H", "4e", 0.1165, 0.1429, 0.9315], ["C", "4e", 0.3221, 0.583, 0.0573], ["S", "4e", 0.1732, 0.5446, 0.0639], ["Cl", "4e", 0.342, 0.0776, 0.4198], ["Cl", "4e", 0.3461, 0.62, 0.5354], ["Cl", "4e", 0.4119, 0.0203, 0.7062], ["O", "4e", 0.0825, 0.1096, 0.8384], ["O", "4e", 0.107, 0.6187, 0.9345], ["O", "4e", 0.1638, 0.6912, 0.1735], ["O", "4e", 0.166, 0.2025, 0.5894]], "relaxed_in": "r²SCAN+rVV10", "starting_structure": "a measured one from the Crystallography Open Database"}}, "values": {"exfoliation_energy_meV_per_Å2": 11.4, "exfoliation_energy_meV_per_atom": 14, "layer_band_gap_eV": 5.08, "layer_gap_is_direct": null, "layer_least_direct_gap_eV": 5.14, "layer_least_direct_gap_at": "a point 0.9 of the way from Γ to X", "layer_band_gap_hse06_eV": 6.47, "layer_ionisation_energy_eV": 7.6, "layer_electron_affinity_eV": 2.51, "layer_magnetic_order": "none", "layer_thickness_between_outermost_nuclei_Å": 9.89, "layer_strain_when_freed_percent": {"least": -0.6, "greatest": 0.1}, "layer_spacing_in_the_crystal_Å": 11.88, "shortest_contact_between_layers_Å": 3.51}, "ground_state": {"method": "r²SCAN+rVV10", "program": "dft", "energy_above_hull_meV_per_atom": 138, "magnetic_order": "none"}, "notes_on_the_results": {"notes": ["The layer's gap comes out indirect, with its valence top at Γ and its conduction bottom at a point 0.9 of the way from Γ to X, but by under 0.1 eV, too little for the method to settle.", "In HSE06, by the DFT code, at the same positions and without spin–orbit coupling, the layer's gap is 6.47 eV, direct or nearly so. The crystal's gap in HSE06 is 6.28 eV."]}, "run_times": {"this_property": ["r²SCAN+rVV10 single point, 12 runs (48 atoms): from 11 s (36 k-points) to 20 s (12 k-points, cell with vacuum) on 16 vCPUs (AMD EPYC), summing to 3.0 min.", "r²SCAN+rVV10 relaxation in a fixed cell, 7 runs (48 atoms): from 16 s (12 k-points, cell with vacuum, 6 steps) to 49 s (36 k-points, 13 steps) on 16 vCPUs (AMD EPYC), summing to 4.1 min.", "r²SCAN+rVV10 single point with band energies, 2 runs (48 atoms, 12 k-points, cell with vacuum): 37 s (bands at 34 k-points) and 52 s (bands at 31 k-points) on 16 vCPUs (AMD EPYC).", "HSE06 single point with band energies, 2 runs (48 atoms): 30 s (8 k-points, bands at 3 k-points) and 57 s (6 k-points, bands at 2 k-points, cell with vacuum) on 32 vCPUs (AMD EPYC).", "Together these used 3.1 vCPU-hours."]}}